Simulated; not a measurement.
{"film": "amorphous In–Ga–Zn oxide (In:Ga:Zn = 1:4:1)", "defect": "one added H", "method": "Plane-wave PAW DFT in VASP 6.6.1, with the potentials In_d, Ga_d_GW, Zn, O and H, at 450 eV, in a periodic amorphous cell of about 72 metal atoms, made self-consistent at the one k-point (¼, ¼, ¼). Each run begins with a rough one in PBEsol, which in a charged cell gives a BRMIX warning, as it starts from neutral atoms. Every run is a single point at a structure that r²SCAN relaxed in our DFT code, in a cell that a learned potential had quenched. A defect's structure is a minimum from a search about one site. It needn't be the lowest there, nor its charge the stable one. The cell has one defect for about 100 O, and a uniform background cancels any charge. Its O are matched to the perfect film's by the least movement, which also names any vacant site, and a distance from the defect is from the nearest of that site and its H. r²SCAN and LAK are meta-GGAs, and HSE06 is a screened hybrid. A shift is a core electron's binding energy, as XPS sees it, less its element's mean in the perfect cell. An initial-state shift has no hole, and is that of the depth of r²SCAN's 1s level, for the metals too. A shift with the hole comes from the cost in total energy of taking an electron from one atom's O 1s, In 3d, Ga 2p or Zn 2p shell and out of the cell, while the valence electrons relax, without spin, and the atoms and the other core electrons are held. That cost less the 1s level's depth is set against its mean over eight O, or two atoms of that metal, drawn at random from the perfect cell, and the difference is added to the initial-state shift. A defect's cell is aligned with the perfect one on the levels of the half of the atoms that lie furthest from the defect. The atoms described are any hydroxyl's O, the nearest metal to any H on metal and, where electrons are trapped, the nearby metal or pair of metals whose spheres gain most s electrons in r²SCAN. Beside an H, those must also match the metals that hold the electrons in our DFT code. If that leaves no O or no metal, the most changed one is added, which is that within 4 Å whose 1s level the defect moves most, up or down. In, Ga and Zn count as bonded to O within 2.65, 2.35 and 2.5 Å, and to H within 2.45, 2.2 and 2.25, and H to O within 1.3.", "film's_making": "The film is modelled by 8 cubic, periodic and stoichiometric cells of 174 atoms, with no surface and no hydrogen of their own. A learned potential cooled each from a melt, at 10 K/ps from 1,900 to 700 K, at no pressure. r²SCAN relaxed the cells to zero pressure, though a cube keeps a shear stress of about 1 GPa, and aged them: it put a vacancy (neutral, and +2) or a proton at each O, or a hydride beside each metal atom, relaxed, undid that and relaxed again, and kept any form that was over 0.04 eV lower with no O–O or metal–metal bond. A wider search can still find lower ones. A sputtered or ALD film isn't made so, and its structure may differ.", "known_errors": "An initial-state shift can have the wrong sign beside a defect: in our first 450 or so defects, r²SCAN's hole added 0.4 to 1.0 eV at a hydroxyl, and took 0.3 to 1.0 eV from a metal with trapped electrons, 0.2 ± 0.1 from a hydride's metal and 0.1 ± 0.2 from an O beside a vacancy. Beside a charged defect that was alone, with no free carriers, the shifts would be roughly 0.2 eV higher for each positive charge and lower for each negative one, which can be 100% of them, and that isn't added. The few drawn atoms leave the zero of the shifts with a hole unsure by about 0.04 eV, or 8% of a shift of 0.5 eV. In five defects' cells, a cutoff of 600 eV or four k-points moved r²SCAN's shifts by at most 0.01 eV, or 2% of their mean size. Between gases, such shifts were within about 5% of those of PySCF with all electrons, though each metal had only two or three gases. No larger cell was tried, and no second code has repeated a film.", "lab_check": "Against hydroxyls' measured O 1s shifts in eight crystalline hydroxides and oxyhydroxides, r²SCAN's were 14% (0.16 eV) off on average, mostly too small, which passes our bar of 25%. LAK's and HSE06's were 12% off. In amorphous InGaZnO₄, ZnGa₂O₄ and ZnAl₂O₄, seven separations of O 1s from a metal's line, less the same in that metal's own oxide, were 92% (0.23 eV) off in r²SCAN, which misses that bar, though the sources themselves scatter by 0.1 to 0.3 eV. The shifts of metal–metal bonds in GaSe and InSe had the right sign and were 33% too small, but are too few for a test. No shift at a vacancy or a hydride was checked.", "series": "XPS shifts: added H atoms in amorphous In–Ga–Zn oxide (In:Ga:Zn = 1:4:1)", "cell": {"name": "cell 4, site 108", "atoms_with_no_defect": "In12 Ga48 Zn12 O102", "side_Å": 12.87, "film's_density_g/cm³": 5.53}, "charge": "−1", "hydrogen_is": "H on metal", "atoms_within_4_Å_of_the_defect_or_described_below,_by_their_numbers_in_this_cell,_xyz_in_Å": "H 174: 0.00 0.00 0.00; Ga 27: 1.47 0.39 0.37; O 158: -1.11 -1.92 0.73; O 93: 0.56 2.37 0.00; Zn 63: -1.32 2.01 0.43; O 72: 1.84 -1.33 1.26; Ga 21: -1.91 -0.67 1.89; O 114: 2.54 0.15 -1.12; O 108: -0.62 0.39 2.74; Zn 60: -0.59 -1.13 -2.55; O 164: -2.63 0.75 0.92; O 162: -0.31 0.82 -2.77; Ga 20: 0.41 -2.45 1.62; Ga 22: 0.24 2.56 -1.83; O 161: 2.43 1.63 1.53; O 151: -2.16 -1.99 -1.90; O 95: -1.67 2.80 -1.51; O 86: 0.81 -2.52 -2.47; Ga 40: -1.98 -3.07 -0.43; In 5: 2.70 -1.76 -1.90; O 146: -0.39 -2.11 3.25; Ga 55: 1.67 3.34 1.32", "about_this_form": ["This form came from a search for H on metal, which usually isn't the lowest at this charge: in r²SCAN a hydroxyl beside a metal–metal bond is often lower."], "atoms": [{"line": "O 1s of atom 93", "is": "the most changed O within 4 Å", "neighbours_(and_how_many_O_each_metal_has)": "Ga at 1.86 Å (5 O), Zn at 1.96 Å (4 O), Ga at 1.98 Å (5 O), Ga at 2.22 Å (4 O)", "from_the_defect_Å": 2.44, "in_the_perfect_film": "Ga at 1.88 Å (4 O), Ga at 1.89 Å (5 O), Zn at 1.94 Å (4 O)", "moved_from_there_Å": 0.56, "initial-state_shift_in_r²SCAN_eV": 0.03, "of_which_the_change_from_the_perfect_film_eV": -0.57, "shift_with_the_hole_eV": {"r²SCAN": 0.02, "LAK": 0.0, "HSE06": 0.02}}, {"line": "Ga 2p of atom 27", "is": "the nearest metal to an H on metal", "neighbours": "O at 1.85, 1.95, 1.97 and 2.22 Å; H at 1.57 Å; nearest metal Ga at 3.10 Å", "from_the_defect_Å": 1.57, "in_the_perfect_film": "O at 1.81, 1.87, 1.88 and 1.88 Å; nearest metal Ga at 3.13 Å", "moved_from_there_Å": 0.27, "initial-state_shift_in_r²SCAN_eV": -0.13, "of_which_the_change_from_the_perfect_film_eV": -0.6, "shift_with_the_hole_eV": {"r²SCAN": -0.31, "LAK": -0.3, "HSE06": -0.33}}], "other_atoms_within_4_Å": {"columns": "the atom (and its neighbours), its distance from the defect in Å, its initial-state shift in r²SCAN, and the change in that from the perfect film, in eV", "rows": ["O 158 (Ga3) 2.34 0.01 -0.24", "Zn 63 (4 O) 2.45 0.13 0.06", "O 72 (Ga3) 2.60 0.02 -0.52", "Ga 21 (4 O, was 5 O) 2.77 -0.15 -0.02", "O 114 (InGaZn) 2.78 -0.33 -0.24", "O 108 (Ga3) 2.84 0.02 -0.06", "Zn 60 (4 O) 2.86 -0.07 0.05", "O 164 (Ga2Zn) 2.88 -0.21 0.11", "O 162 (InGa2Zn) 2.91 0.21 -0.02", "Ga 20 (4 O) 2.97 -0.16 -0.29", "Ga 22 (5 O) 3.16 0.25 -0.10", "O 161 (Ga3) 3.30 0.49 -0.40", "O 151 (Ga2Zn) 3.50 -0.36 0.02", "O 95 (In2GaZn) 3.59 0.18 -0.04", "O 86 (InZn3) 3.62 -0.22 -0.01", "Ga 40 (4 O) 3.68 -0.63 -0.06", "In 5 (5 O) 3.74 0.18 -0.05", "O 146 (Ga3, was Ga4) 3.89 -0.24 -0.29", "Ga 55 (5 O, was 4 O) 3.96 0.16 -0.38"]}, "initial-state_shifts_in_r²SCAN_of_the_cell's_102_O": {"mean_change_from_the_perfect_film_of_the_12_within_4_Å_eV": -0.19, "greatest_eV": {"here": 0.88, "at_the_same_sites_in_the_perfect_film": 0.89}, "number_over_+0.8_eV": {"here": 1, "at_the_same_sites_in_the_perfect_film": 3}}, "rough_addition_to_the_shifts_beside_the_defect_if_it_were_alone,_with_no_background_or_free_carriers,_as_a_point_charge_in_the_film's_calculated_static_permittivity_eV": -0.22, "mean_seconds_for_one_hole_on_16_vCPUs,_with_the_last_two_starting_from_r²SCAN's_orbitals": {"the start in PBEsol": 362, "r²SCAN": 794, "LAK": 746, "HSE06": 4234}, "run_times": ["r²SCAN ground state, with core levels and field gradients, in VASP, 2 runs (174 to 175 atoms): 730 to 909 s each on 16 vCPUs (AMD EPYC, Intel Xeon).", "single points with a core hole in r²SCAN, then LAK, then HSE06, in VASP, 2 runs (175 atoms): 5,971 to 6,307 s each on 16 vCPUs (AMD EPYC, Intel Xeon).", "LAK ground state, with core levels and field gradients, in VASP (175 atoms): 719 s on 16 vCPUs (AMD EPYC).", "HSE06 ground state, with core levels and field gradients, in VASP (175 atoms): 3,304 s on 16 vCPUs (Intel Xeon)."]}